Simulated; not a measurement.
{"step": "Ni(iPr-amd)2* → Ni(CH3CH(CH2)NC(CH3)NCH(CH3)CH3)(iPr-amd)* + H*", "abbreviations": {"iPr-amd": "N,N'-diisopropylacetamidinate, C8H17N2"}, "face": "NiSi(010)", "about": "Part of a network of reactions for the thermal atomic layer deposition of NiSi on itself. The slab was cut from the crystal at rev-vdW-DF2's lattice (a = 5.156, b = 3.364, c = 5.600 Å), and is 6.7 Å thick, with its lowest 40% of atoms held and Ni and Si outermost. In rev-vdW-DF2 its surface energy is 16% above that of the lowest face that was tried, (111), at chemical potentials midway between those of the film's equilibria with its two neighbouring solids. In rev-vdW-DF2's tests of this slab with Cl, CO and an adatom, a finer k-mesh than the energies' moved an energy of adsorption by up to 0.01 eV (0.9%), a wider cell (where the site was the same) by 0.05 eV (3.9%), and more held layers by 0.03 eV (2.3%), where the percentages are of those energies' mean size. Large adsorbates in the wide cell also shift the top atoms sideways, by up to 0.5 Å, which those tests don't cover. ", "method": "Plane-wave PAW DFT in our DFT code. rev-vdW-DF2 made the structures and vibrations, from starts that learned potentials proposed, and r²SCAN+rVV10, optB88-vdW and RPBE are single points on those structures. optB88-vdW is close kin to rev-vdW-DF2, so their agreement shows little, and RPBE has no dispersion, so it binds large fragments too weakly. A star marks what is adsorbed. Each fragment is alone in its cell on a clean face, where a film that grows is crowded and rough. Energies are electronic, with no zero-point energy unless they say so. The slab is Ni60Si60, with its lowest 48 atoms held, in a cell of 1.73 nm² by 25 Å, with a dipole correction. Its k-mesh is 2×2 shifted for structures and 3×3 shifted for energies, which are extrapolated from a Gaussian smearing of 0.2 eV. Each energy had a search for lower electronic states. rev-vdW-DF2's also tested for a magnet, and the other methods have spin only where it found one. Wavenumbers are with the slab held still, so by the reduced mass the stretch of a bond to one of its atoms is too low, by up to about half where that atom is much the lighter. Reactants and products are each at their lowest found, and apart, from runs that aren't among those timed here. For a metal complex that any cycle doses, a whole silane, H2, O2, O3 and N2O, that is only among the forms in which it lands from the gas. Free molecules and solids were relaxed in rev-vdW-DF2 too, in cells and meshes of their own, and each method has one cutoff for them and the slab. Atoms count as bonded within 1.22 times the sum of their covalent radii plus 0.1 Å, and hollows of different stacking aren't told apart.", "search": "The learned potential PET-MAD began 18 scans and 40 guesses with the bonds half made, and refined the lowest, which it also tried at 24 other places. Another learned potential climbed from 32 copies of the lowest tops. A second search began from a low pose of Ni(iPr-amd)2* that DFT had relaxed. DFT tried 4 of the lowest paths, and a lower one may exist. Moves between sites and conformers are taken to be faster than the step. One calculator jumped between all these structures, which is the likely cause of any warning on its trajectory's energy.", "known_errors": ["Against 15 barriers of small molecules on Ru, Rh, Ir and NiAl, derived from measurements (three are those of functionals that match molecular beams, one of them RPBE), the mean absolute error was 0.41 eV (46% of the mean size) in rev-vdW-DF2, 0.50 (55%) in r²SCAN+rVV10, 0.35 (39%) in optB88-vdW and 0.16 (18%) in RPBE. On average rev-vdW-DF2 put the 7 from the gas 0.56 eV (77%) too low, the 5 splittings on the surface 0.29 eV (31%) too low and the 3 recombinations 0.28 eV (22%) too high. In rev-vdW-DF2, 29 differences between them of over 0.2 eV (0.87 on average) were 58% off, and 86% had the right sign. So rev-vdW-DF2 missed our pass mark (0.2 eV and 25%, with differences under 50% off and 85% right in sign). RPBE met it. Trends between faces are barely tested. No measured case had a halogen, a precursor or a large ligand, or was on Mo or a silicide.", "In all 26 whole reactions that were checked against tabulated enthalpies (of metal halides, carbonyls and RuO₄), all four methods put the way from the gaseous precursor to the film too far uphill, by a mean 1.6 to 1.9 eV a molecule (47% to 57% of the mean size). Their spread doesn't show this error, and how it's shared among the steps is unknown.", "A random 162 steps were searched again on PET-MAD alone, about three times as hard and from another seed. In rev-vdW-DF2 its top was over 0.1 eV lower (about 14% of a typical barrier) in 24, and that much higher in 11. Only 10 of the lower ones were converged saddles that lead to the products, and those were at most 0.5 eV lower.", "As a test of the program alone, VASP made r²SCAN+rVV10 single points on the same structures for 1099 steps of smaller fragments without spin. Its barriers differed from our DFT code's by a mean 0.004 eV (0.6% of their mean size), and by at most 0.03."], "outcome": "The top is a saddle that was converged on DFT's forces, with a negative curvature along its mode. DFT relaxations from its two sides gave the structures before and after it. Those could stop at 0.05 eV/Å, so either may be a shelf and no true minimum.", "top_above_the_reactants_eV": {"rev-vdW-DF2": 0.97, "r²SCAN+rVV10": 0.93, "optB88-vdW": 1.21}, "top_above_the_free_molecule_eV": {"rev-vdW-DF2": -3.27, "r²SCAN+rVV10": -3.71, "optB88-vdW": -3.21, "signs": "differ, but only by RPBE's"}, "reaction_energy_eV": {"rev-vdW-DF2": -0.95, "r²SCAN+rVV10": -1.22, "optB88-vdW": -0.81, "signs": "agree"}, "rates": {"about": "By transition-state theory, at kT/h over the highest in free energy of the top and the two sides, with no tunnelling, diffusion or count of equivalent paths. Where two fragments meet, a constant is per site, and is to be multiplied by both coverages. The adsorbate's atoms vibrate harmonically on a rigid slab, with imaginary modes and those under 50 cm⁻¹ raised to that, which understates the entropy of what is loosely bound.", "°C": [200, 300, 400], "forward": {"rev-vdW-DF2_zero_point_change_to_the_top_eV": -0.12, "rev-vdW-DF2_prefactor_over_the_top_at_300_°C_per_s": "4.3e+12", "log10_rate_constant_per_s": {"rev-vdW-DF2": [3.5, 5.1, 6.3], "r²SCAN+rVV10": [4.0, 5.5, 6.6], "optB88-vdW": [1.0, 3.0, 4.5], "RPBE": [5.8, 7.0, 7.9], "range": [4.8, 4.0, 3.4], "range_without_RPBE": [3.0, 2.5, 2.1]}}, "backward": {"rev-vdW-DF2_zero_point_change_to_the_top_eV": -0.04, "rev-vdW-DF2_prefactor_over_the_top_at_300_°C_per_s": "6.8e+12", "log10_rate_constant_per_s": {"rev-vdW-DF2": [-7.3, -3.7, -1.2], "r²SCAN+rVV10": [-9.6, -5.6, -2.9], "optB88-vdW": [-8.2, -4.5, -1.9], "RPBE": [-9.0, -5.1, -2.4], "range": [2.3, 1.9, 1.7], "range_without_RPBE": [2.3, 1.9, 1.7]}}, "from_the_gas": {"about": "Of an ideal gas that is trapped at every collision, and then either leaves or takes this step, on 15 sites a nm².", "collisions_per_site_and_s_at_10_Pa": [4400.0, 4000.0, 3700.0], "log10_chance_per_collision": {"rev-vdW-DF2": [0.0, 0.0, 0.0], "r²SCAN+rVV10": [0.0, 0.0, 0.0], "optB88-vdW": [0.0, 0.0, 0.0], "RPBE": [-10.5, -10.4, -10.2], "range": [10.5, 10.4, 10.2], "range_without_RPBE": [0.0, 0.0, 0.0]}}}, "in_rev-vdW-DF2": {"apart": {"Ni(iPr-amd)2*": "Ni to 1 Ni and 2 Si; N to 1 Si; N to 2 Si", "Ni(CH3CH(CH2)NC(CH3)NCH(CH3)CH3)(iPr-amd)*": "Ni to 2 Ni and 2 Si; C to 1 Si; N to 1 Si (×2)", "H*": "H to 1 Si"}, "along_the_path": {"before": {"eV_against_the_top_on_the_structures_mesh": -0.74, "parting_C41–H43_Å": 1.12, "bonded": "Ni to 2 Ni and 2 Si; N to 1 Si (×2)"}, "top": {"eV_against_the_top_on_the_structures_mesh": 0.0, "parting_C41–H43_Å": 1.64, "bonded": "Ni to 2 Ni and 2 Si; N to 1 Si (×2); C to 1 Ni; H to 1 Ni"}, "after": {"eV_against_the_top_on_the_structures_mesh": -0.43, "parting_C41–H43_Å": 2.59, "bonded": "Ni to 2 Ni and 2 Si; N to 1 Si (×2); C to 1 Ni; H to 2 Ni"}}, "at_the_top": {"bonds_to_the_slab_Å": {"Ni1–Si(s)": [2.3, 2.46], "Ni1–Ni(s)": [2.5, 2.74], "N7–Si(s)": [1.86], "N34–Si(s)": [1.83], "C41–Ni(s)": [2.07], "H43–Ni(s)": [1.51]}, "own_bonds_Å": {"C2–C6": 1.51, "C6–N7": 1.37, "N7–C8": 1.49, "C8–C10": 1.53, "C8–C14": 1.54, "Ni1–N18": 2.05, "C6–N18": 1.32, "N18–C19": 1.49, "C19–C21": 1.53, "C19–C25": 1.52, "C29–C33": 1.51, "C33–N34": 1.38, "N34–C35": 1.5, "C35–C37": 1.53, "C35–C41": 1.53, "Ni1–N45": 2.0, "C33–N45": 1.32, "N45–C46": 1.5, "C46–C48": 1.52, "C46–C52": 1.54}, "bader_charge_e": -1.43, "bader_charges_e": {"Ni1": 0.24, "C2": 0.02, "C6": 0.99, "N7": -1.37, "C8": 0.33, "C10": 0.02, "C14": 0.0, "N18": -1.09, "C19": 0.34, "C21": 0.02, "C25": 0.01, "C29": -0.0, "C33": 0.96, "N34": -1.37, "C35": 0.32, "C37": 0.02, "C41": -0.17, "N45": -1.08, "C46": 0.31, "C48": 0.01, "C52": 0.03}, "work_function_eV": {"clean": 5.02, "with_it": 3.49}, "d_band_centre_of_the_bonded_atoms_when_clean_eV": -1.94, "largest_move_of_a_slab_atom_Å": 0.5, "wavenumbers_cm-1": "987i 52 60 64 65 86 89 99 106 112 120 130 135 142 147 152 164 171 180 191 199 200 206 223 225 232 237 238 246 270 276 281 283 294 312 316 327 363 369 388 393 410 425 432 449 460 472 484 499 525 528 548 569 593 661 682 711 792 801 812 829 865 878 889 910 914 919 921 923 930 942 948 977 992 1000 1002 1005 1038 1046 1085 1093 1097 1098 1107 1115 1118 1128 1151 1157 1168 1179 1254 1274 1285 1290 1291 1301 1302 1327 1336 1339 1340 1342 1348 1352 1357 1359 1366 1368 1395 1398 1401 1410 1414 1417 1418 1421 1423 1428 1435 1437 1439 1440 1443 1451 1452 1456 1464 1469 1475 1500 1851 2784 2834 2873 2894 2899 2920 2926 2934 2937 2938 2948 2952 2958 2960 2973 2982 2991 3001 3003 3007 3010 3013 3018 3021 3022 3027 3035 3038 3045 3052 3059 3067 3105"}}, "notes": ["Whatever has over nine atoms other than H is in a wider cell than the rest. Each energy is taken against its own cell's clean slab."], "doubts": ["Some of these results are doubtful; see the notes after them."], "notes_on_the_results": {"doubts": ["Ni(CH3CH(CH2)NC(CH3)NCH(CH3)CH3)(iPr-amd)* moves distant atoms of the slab by up to 0.42 Å, so its energy may include a change of the face itself."]}, "run_times": ["a search for a fragment's poses with the learned potential PET-MAD (175 atoms): 3,067 s on 16 vCPUs (AMD EPYC).", "a search for a step's saddles with the learned potential PET-MAD, 2 runs (175 atoms): 3,939 to 4,072 s each on 16 vCPUs (AMD EPYC 9755, Intel Xeon).", "rev-vdW-DF2 search for a saddle and its ends in our DFT code, with the learned potential PET-MAD choosing the steps, 2 runs (175 atoms): 2,517 to 4,442 s each on 16 vCPUs (AMD EPYC, AMD EPYC 9755).", "rev-vdW-DF2 relaxation of a slab in our DFT code (120 atoms): 128 s on 16 vCPUs (Intel Xeon).", "rev-vdW-DF2 single point on a slab in our DFT code, with a search for lower electronic states, 3 runs (120 to 175 atoms): 95 to 1,174 s each on 16 vCPUs (AMD EPYC 9755, Intel Xeon).", "r²SCAN+rVV10 single point on a slab in our DFT code, with a search for lower electronic states, 2 runs (120 to 175 atoms): 472 to 689 s each on 16 vCPUs (AMD EPYC 9755, Intel Xeon).", "optB88-vdW single point on a slab in our DFT code, with a search for lower electronic states, 2 runs (120 to 175 atoms): 124 to 211 s each on 16 vCPUs (AMD EPYC, AMD EPYC 9755).", "RPBE single point on a slab in our DFT code, with a search for lower electronic states, 2 runs (120 to 175 atoms): 119 to 133 s each on 16 vCPUs (Intel Xeon, Intel Xeon 6975P-C).", "searches for saddles and their ends with a learned potential, and not DFT (175 atoms): 17 s on one shared H100.", "rev-vdW-DF2 force constants of an adsorbate by finite differences in our DFT code, 10 runs (175 atoms): 1,967 to 4,062 s each on 16 vCPUs (AMD EPYC 9755)."]}